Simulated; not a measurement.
{"formula": "KRhRuCl6", "space_group": "P312", "property": "refractive index and optical absorption", "method": {"name": "r²SCAN+rVV10 by independent particles, moved to HSE06's gap, without excitons, local fields, phonons or spin–orbit coupling", "program": "dft", "known_error": "In our tests on 54 crystals with direct gaps over 1.2 eV, it missed the refractive index measured below the gap by 3% on average, while Abbe numbers were about a quarter too high, and absorption near the edge was often only half the measured."}, "notes": ["The onsets share the error of HSE06's gap. In our tests on 13 compounds of Ru, Rh or Os without moments, to which it gave under 2.3 eV, HSE06's gap was always wider than the measured one, by 0.35 eV on average."], "caution": "Some of these results are doubtful; see the notes after them.", "values": {"refractive_index_at_long_wavelengths": 2.16, "electronic_permittivity": 4.69, "refractive_index_at_589_nm": 3.67, "refractive_index_at_589_nm_by_polarisation": {"across c": 4.21, "along c": 2.23}, "birefringence_at_long_wavelengths": 0.36, "birefringence_at_589_nm": 1.98, "abbe_number": null, "onset_of_direct_absorption_at_1_per_μm_eV": 2.1, "onset_above_band_gap_eV": 0.07, "onset_of_direct_absorption_at_10_per_μm_eV": 2.11, "direct_absorption_at_589_nm_per_μm": 7.5, "efficiency_of_an_ideal_solar_cell_0.5_μm_thick_by_direct_absorption_percent": 11.4}, "structure": {"cell": {"a": 6.141, "c": 6.912}, "sites": [["K", "1a", 0, 0, 0], ["Rh", "1d", "1/3", "2/3", 0.5], ["Ru", "1f", "2/3", "1/3", 0.5], ["Cl", "6l", 0.3564, -0.0025, 0.3101]], "relaxed_in": "r²SCAN+rVV10", "starting_structure": "a calculated one from the Alexandria database"}, "ground_state": {"method": "r²SCAN+rVV10", "program": "dft", "energy_above_hull_meV_per_atom": 63, "magnetic_order": "none"}, "notes_on_the_results": {"notes": ["Every transition is moved up by 1.01 eV, which makes the least direct gap 2.10 eV, as in HSE06. The band gap in HSE06 is 2.03 eV, and without phonons nothing is absorbed between the two.", "The transition across r²SCAN+rVV10's least direct gap, at L, is weak: its Kane energy 2|p|²/m is 0.10 eV, as a mean over polarisations (0.14 across c and 0.03 along c). That is summed over the 2 transitions within about 0.03 eV of the lowest. No transition at that point up to 3.0 eV higher has a mean Kane energy of 1 eV. But absorption is strong just above that gap, so the transition across the least direct gap doesn't describe the edge.", "Up to 9 eV, the mean ε₂, smoothed by 0.1 eV, has 7 peaks, of which the lowest in energy and the most prominent are 9.9 at 2.3 eV, 1.8 at 3.5 eV, 4.1 at 4.9 eV and 5.1 at 6.2 eV.", "Light of 589 nm lies above the direct gap, so the index there is the real part of a complex one, which we haven't tested and which can change fast with the wavelength. The mean index doesn't rise from 656 nm to 486, where it is 2.66 and 0.73, so it has no Abbe number.", "Sunlight (AM1.5G) offers 13.9 mA/cm² above the band gap of 2.03 eV, of which a film 500 nm thick on a mirror, with no reflection at its front, absorbs 7.2 by direct transitions. With only the radiative loss of a perfect absorber with that gap, a film's efficiency would be 11.4%.", "Spin–orbit coupling, which is left out, narrows the band gap by 0.07 eV, and may move the onsets by as much.", "The remaining notes are on the crystal's structure and ground state.", "In our tests on compounds of Rh, Ir, Pd, Pt or Au with oxygen or a halogen, so narrow a gap in r²SCAN+rVV10 was typically 45 to 65% narrower than HSE06's, which may itself be too wide."]}, "run_times": {"this_property": ["HSE06 single point with band energies (9 atoms, 81 k-points, bands at 3 k-points): 57 s on 16 vCPUs (Intel Xeon).", "r²SCAN+rVV10 single point with independent-particle optics (9 atoms, 81 k-points, 94 bands, k·p interpolation between the k-points): 39 s on 4 vCPUs (Intel Xeon).", "r²SCAN+rVV10 single point with independent-particle optics (9 atoms, 81 k-points, 1 k-point for the optics, 24 empty bands): 36 s on 4 vCPUs (Intel Xeon).", "Together these used 20 vCPU-minutes."]}}